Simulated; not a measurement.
{"formula": "Ag2NiTi2S6", "space_group": "P-31m", "property": "orbital make-up of the electronic states", "method": {"name": "r²SCAN, with Löwdin's projections of the states", "program": "our DFT code", "known_error": "In our tests on 61 crystals, our DFT code and VASP agreed within 0.05 eV on a centre and 1 point on a share nine times in ten, but another choice of orbitals often changes a share by 10 to 60% of itself, and typically moves a centre by 0.1 eV, or by 0.3 for an early metal's d and 0.7 for a metal's p."}, "notes": ["Our DFT code projects the states on free atoms' orbitals, made orthogonal by Löwdin's method, and our own script averages over energy, so counts and shares are approximate.", "A shell's centre is the mean energy of the middle 80% of its filled states, over all its element's atoms, and its marks are the means around their 10% and 90% points. Its count includes its share of the bonds, so a formally empty shell has one too.", "Energies are from the valence-band top, and states are counted down to −12 eV, or −17 for Ti 3d and S 3p. A shell may have gaps between its marks, so its centre is a mean and needn't be a level. Weight in a distant band can pull a mark far out, and the centre too.", "The shares of the highest filled and the lowest empty state are means over any states that are degenerate with them. Those within 0.3 eV can differ, since a flatter band nearby can outweigh that state.", "The rest of the states lies in shells that aren't named, such as most elements' outer s, or in no orbital, as between the atoms. Most metals' empty p shells aren't projected on, so their neighbours' counts and shares take in part of that weight.", "The remaining notes are on the crystal's structure and ground state.", "r²SCAN's large moments can open a gap in a chalcogenide or pnictide of Fe, Co or Ni that is really a metal, as FeSe is, though a real gap may also be over twice as wide.", "r²SCAN can choose the wrong magnetic order, or give one to a crystal that really has none."], "structure": {"cell": {"a": 6.045, "c": 6.404}, "sites": [["Ag", "2c", "1/3", "2/3", 0], ["Ni", "1b", 0, 0, 0.5], ["Ti", "2d", "1/3", "2/3", 0.5], ["S", "6k", 0.329, 0, 0.2867]], "relaxed_in": "r²SCAN", "starting_structure": "a calculated one from the Alexandria database"}, "values": {"filled_shells": {"Ag 4d": {"electrons_per_atom": 9.8, "centre_eV": -3.53, "lower_mark_eV": -4.8, "upper_mark_eV": -1.8}, "Ni 3d": {"electrons_per_atom": 8.5, "centre_eV": -2.39, "lower_mark_eV": -4.5, "upper_mark_eV": -0.9}, "Ti 3d": {"electrons_per_atom": 2.6, "centre_eV": -3.23, "lower_mark_eV": null, "upper_mark_eV": -1.0}, "S 3p": {"electrons_per_atom": 4.7, "centre_eV": -3.22, "lower_mark_eV": -5.3, "upper_mark_eV": -0.8}}, "shares_within_0.3_eV_of_the_valence_band_top_percent": {"S 3p": 59, "Ni 3d": 14, "Ti 3d": 12, "Ag 4d": 11, "the rest": 4}, "shares_within_0.3_eV_of_the_conduction_band_bottom_percent": {"Ti 3d": 73, "S 3p": 13, "Ni 3d": 7, "Ag 4d": 1, "the rest": 5}, "shares_of_the_highest_filled_state_percent": {"S 3p": 83, "Ag 4d": 11, "Ni 3d": 3, "Ti 3d": 2, "the rest": 2}, "shares_of_the_lowest_empty_state_percent": {"Ti 3d": 70, "S 3p": 15, "Ni 3d": 9, "the rest": 6}}, "ground_state": {"method": "r²SCAN", "program": "our DFT code", "energy_above_hull_meV_per_atom": 36, "magnetic_order": "antiferromagnetic"}, "notes_on_the_results": {"notes": ["Part of Ti 3d lies far down, among the s bands, which pull its lower mark down to −8.2 eV, so that isn't given as a value."]}, "run_times": {"this_property": ["Our DFT code, r²SCAN single point with density of states (22 atoms, 108 k-points, 605-point k-mesh for the density of states, spin-polarised): 44 s on 16 vCPUs (AMD EPYC)."]}}